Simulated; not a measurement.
{"material": "MoSSe (Se–Mo–S from the bottom) on MoSSe (S–Mo–Se from the bottom), parallel, under a vertical pressure of 4 GPa", "series": ["MoSSe (Se–Mo–S from the bottom) on MoSSe (S–Mo–Se from the bottom), parallel: the vertical pressure changes"], "method": "Plane-wave PAW DFT in VASP, with static nuclei and a dipole correction, for a free-standing stack. It's relaxed in r²SCAN+rVV10 at 380 eV and 12×12 k-points, and again in each of rev-vdW-DF2, optB86b-vdW and LDA, on that method's own lattice. The lattice is the lone layer's. HSE06-D3(BJ) gives single points on the r²SCAN+rVV10 structures, at 350 eV and 9×9 k-points. Levels are generalised Kohn–Sham ones, on the mesh and the lines of symmetry, or for HSE06 on its mesh and at the main method's edges and valleys. Spin–orbit coupling is left out unless it's named, and starts with spin were tried in r²SCAN+rVV10. Each layer's type of structure is assumed, and it may never have been made in that form. The whole upper layer is shifted along the cell's long diagonal, and at each shift only its mean place in the plane is held. Each stacking keeps its symmetry, which in the hollows is threefold. Barriers and stresses are read from a Fourier series through those energies and slopes. The pressure is a constant force on the outermost atoms, whose work the energies include. Real bilayers switch by moving their walls, so the barrier gives no coercive field. The FFT grids are set by hand, so that compared runs share them, and VASP warns wherever one is under its accurate size.", "definitions": "In the eclipsed stacking the facing anions lie over each other, and the hollow ones are a third and two thirds of the cell's long diagonal from it. A stacking's letters are its planes' sites from the bottom, with capitals for the anions and a space between layers. Two layers are parallel if the sites run the same way from the first plane of each to its second. The binding energy is against the layers alone on the same lattice, per area of one interface, and a spacing is between the facing planes of atoms. The potential's step is the electrostatic potential in the vacuum above less that below, and so is positive where the dipole points up. An electron's vacuum level is that much higher below than above. The polarisation is the dipole per area, which is ε₀ times the step. The moved electrons are those that cross the middle of a gap as the layers are put together.", "known_errors": ["Against measurements, r²SCAN+rVV10's mean absolute error, as a share of their mean, is 16% for the steps of BN's and four dichalcogenides' parallel stacks of 2 to 6 layers (chiefly Wang et al., arXiv:2108.07659, and Cao et al., arXiv:2407.20303; 14 values, mostly too low; 18% in changes between like cases, with 13 of 16 the right way; mark met); 2.8% for a BN bilayer's steps up to 1.7 GPa (arXiv:2609.30491; 5 values, mostly too high; 13% in changes between like cases, with 10 of 10 the right way; mark met); 6% for the splittings at K between the layers of WSe₂ (2 values; 36% in changes between like cases, with 1 of 1 the right way; mark met); 7% for bilayers' shear modes (10 values, mostly too low; 29% in changes between like cases, with 4 of 4 the right way; mark met); 6% for their breathing modes (7 values, mostly too low; 48% in changes between like cases, with 5 of 5 the right way; mark met); 51% for a shear wall's width in WS₂ (Weston et al., arXiv:1911.12664, who don't define it; 1 value, too high; mark missed); 0.3% for hexagonal layers' lattice constants, against their bulk crystals' (11 values, mostly too high; 2.2% in changes between like cases, with 53 of 53 the right way; mark met); 1.6% for the distances between layers' middles, against their bulk crystals' (13 values, mostly too high; 3.4% in changes between like cases, with 67 of 67 the right way; mark met). The marks are our own, and were set beforehand.", "Barriers and binding energies weren't checked against measurements. In an early sample of these bilayers, the bridge's energy differs from the RPA's by 6% (40 cases, and 30% at worst) in r²SCAN+rVV10, and by 77% (40 cases, mostly above, and 124% at worst) in HSE06-D3(BJ). Neither the RPA nor HSE06-D3(BJ) has its own spacings, on which that energy depends steeply.", "The LDA has no long-range dispersion. Its binding energies in an early sample of bilayers differ from r²SCAN+rVV10's by 34% (144 cases, mostly below, and 50% at worst).", "In an early sample, Quantum ESPRESSO differs from VASP by 7% (47 cases, mostly below, and at worst −9.9 against +1.9 mV) in the step, and 11% (56 cases, mostly below, and 18% at worst) in the bridge's energy. Each such percentage is the sum of the differences' sizes over the sum of the values'. A later case can differ by more than the sample's worst.", "A Janus layer's own step differs between the codes through Quantum ESPRESSO's potentials, which were made for PBE. In one MoSSe layer its step is 11% under VASP's with PseudoDojo's and 5% over with SG15's, while harder potentials move VASP's by under 2%.", "Band edges and gaps weren't checked against measurements. These methods' gaps, HSE06's included, are usually under a free layer's quasiparticle gap."], "layers_from_the_bottom": [{"layer": "MoSSe (S–Mo–Se from the bottom)", "structure": "trigonal prismatic (H)", "r²SCAN+rVV10": {"own_lattice_constant_A": 3.236, "strain_percent": 0.0, "size_of_its_own_step_V": 0.741}}, {"layer": "MoSSe (Se–Mo–S from the bottom)", "structure": "trigonal prismatic (H)", "r²SCAN+rVV10": {"own_lattice_constant_A": 3.236, "strain_percent": 0.0, "size_of_its_own_step_V": 0.741}}], "symmetry": "The two hollow stackings are each other's mirror images, with the same energy and opposite dipoles. So only the first is listed, and the bridge and the eclipsed stacking have no vertical dipole.", "lattice_constant_A": {"r²SCAN+rVV10": 3.236, "rev-vdW-DF2": 3.228, "optB86b-vdW": 3.225, "LDA": 3.182}, "stackings": {"first hollow": {"sites": "AbA BcB", "spacing_A": {"r²SCAN+rVV10": 2.946, "rev-vdW-DF2": 2.868, "optB86b-vdW": 2.875, "LDA": 2.783}, "potential's_step_mV": {"r²SCAN+rVV10": -76.2, "rev-vdW-DF2": -79.6, "optB86b-vdW": -77.7, "LDA": -93.3, "HSE06-D3(BJ)": -76.4}, "upward_force_left_on_the_upper_layer_eV_per_A_per_cell": {"HSE06-D3(BJ)": -0.22}, "electrons_moved_up_1e12_per_cm2": {"r²SCAN+rVV10": [2.59]}, "rise_of_the_mean_potential_at_the_atoms_between_the_layers_mV": {"r²SCAN+rVV10": -71.4, "rev-vdW-DF2": -73.5, "rev-vdW-DF2 with spin–orbit coupling": -73.4, "optB86b-vdW": -71.8, "LDA": -85.3, "HSE06": -72.4}, "shear_mode_of_rigid_layers_per_cm": {"r²SCAN+rVV10": 27.8, "rev-vdW-DF2": 29.8, "optB86b-vdW": 29.6, "LDA": 32.6}, "breathing_mode_of_rigid_layers_per_cm": {"r²SCAN+rVV10": 49.9, "rev-vdW-DF2": 51.3, "optB86b-vdW": 51.0, "LDA": 52.8}, "gap_eV": {"r²SCAN+rVV10": 1.205, "rev-vdW-DF2": 1.074, "rev-vdW-DF2 with spin–orbit coupling": 1.059, "optB86b-vdW": 1.091, "LDA": 1.021, "HSE06": 1.588}, "valence_and_conduction_edges_against_the_vacuum_above_eV": {"r²SCAN+rVV10": [-5.89, -4.684], "rev-vdW-DF2": [-5.906, -4.832], "rev-vdW-DF2 with spin–orbit coupling": [-5.898, -4.838], "optB86b-vdW": [-5.868, -4.778], "LDA": [-5.853, -4.832], "HSE06": [-6.118, -4.53]}, "their_places": {"r²SCAN+rVV10": ["Γ, with 44% and 56% on the layers from the bottom", "K, with 100% and 0% on the layers from the bottom"], "rev-vdW-DF2 with spin–orbit coupling": ["Γ, with 44% and 56% on the layers from the bottom", "0.55 of the way from Γ to K, with 62% and 38% on the layers from the bottom"], "HSE06": ["Γ, with 44% and 56% on the layers from the bottom", "K, with 100% and 0% on the layers from the bottom"]}, "splitting_of_the_top_two_filled_levels_at_K_meV": {"r²SCAN+rVV10": 93.0, "rev-vdW-DF2": 100.0, "rev-vdW-DF2 with spin–orbit coupling": 102.0, "optB86b-vdW": 97.0, "LDA": 123.0, "HSE06": 96.0}}, "bridge": {"sites": "midway between the hollows", "energy_over_the_first_hollow_meV_per_cell": {"r²SCAN+rVV10": 35.11, "LDA": 45.27, "HSE06-D3(BJ)": 52.63}, "spacing_A": {"r²SCAN+rVV10": 3.04, "LDA": 2.901}, "upward_force_left_on_the_upper_layer_eV_per_A_per_cell": {"HSE06-D3(BJ)": -0.199}}, "eclipsed": {"sites": "AbA AbA", "energy_over_the_first_hollow_meV_per_cell": {"r²SCAN+rVV10": 186.69, "rev-vdW-DF2": 195.42, "optB86b-vdW": 192.53, "LDA": 205.45, "HSE06-D3(BJ)": 261.4}, "spacing_A": {"r²SCAN+rVV10": 3.481, "rev-vdW-DF2": 3.43, "optB86b-vdW": 3.433, "LDA": 3.4}, "upward_force_left_on_the_upper_layer_eV_per_A_per_cell": {"HSE06-D3(BJ)": -0.152}}}, "sliding_between_the_hollows": {"change_in_the_step_from_the_first_to_the_second_mV": {"r²SCAN+rVV10": 152.5, "rev-vdW-DF2": 159.2, "optB86b-vdW": 155.3, "LDA": 186.7, "HSE06-D3(BJ)": 152.7}, "half_the_change_in_polarisation_pC_per_m": {"r²SCAN+rVV10": 0.675, "rev-vdW-DF2": 0.705, "optB86b-vdW": 0.688, "LDA": 0.826, "HSE06-D3(BJ)": 0.676}, "methods_agree_on_that_change's_sign": "yes", "barrier_from_the_lower_hollow_meV_per_cell": {"r²SCAN+rVV10": 35.11, "LDA": 45.27}, "barrier_from_the_lower_hollow_meV_per_A2": {"r²SCAN+rVV10": 3.873, "LDA": 5.165}, "largest_shear_stress_out_of_the_lower_hollow_MPa": {"r²SCAN+rVV10": 1039.0, "rev-vdW-DF2": 1180.0, "optB86b-vdW": 1162.0, "LDA": 1417.0}}, "lone_wall_between_opposite_domains": {"model": "These are worked out from each method's sliding curve and the layer's stiffness, by the continuum Frenkel–Kontorova model of two flat sheets that share the strain, and not from a cell with a wall in it. A shear wall runs along the slip, and a tensile one across it. The width is the slip over its steepest gradient.", "layer's_C11_and_C12_N_per_m": {"r²SCAN+rVV10": [132.2, 31.5], "rev-vdW-DF2": [126.2, 28.2], "optB86b-vdW": [127.1, 28.4], "LDA": [135.2, 29.4]}, "shear_wall's_energy_eV_per_nm": {"r²SCAN+rVV10": 1.367, "rev-vdW-DF2": 1.434, "optB86b-vdW": 1.426, "LDA": 1.598}, "shear_wall's_width_nm": {"r²SCAN+rVV10": 2.66, "rev-vdW-DF2": 2.46, "optB86b-vdW": 2.49, "LDA": 2.32}, "tensile_wall's_energy_eV_per_nm": {"r²SCAN+rVV10": 2.215, "rev-vdW-DF2": 2.3, "optB86b-vdW": 2.288, "LDA": 2.555}, "tensile_wall's_width_nm": {"r²SCAN+rVV10": 4.31, "rev-vdW-DF2": 3.95, "optB86b-vdW": 4.0, "LDA": 3.71}}, "r²SCAN+rVV10_along_the_long_diagonal": {"shift_from_the_eclipsed_stacking_A": [0.0, 0.934, 1.868, 2.335, 2.802], "energy_meV_per_cell": [186.69, 110.11, 0.0, 19.62, 35.11], "spacing_A": [3.481, 3.249, 2.946, 2.998, 3.04], "potential's_step_mV": [0.0, -14.8, -76.2, -50.3, 0.0]}, "r²SCAN+rVV10_structure_in_the_first_hollow": {"cell_A": [[2.802, -1.6178, 0.0], [2.802, 1.6178, 0.0], [0.0, 0.0, 24.0]], "fractional_positions": {"S": "0.0000 0.0000 0.3054; 0.3333 0.3333 0.6946", "Mo": "0.3333 0.3333 0.3684; 0.6667 0.6667 0.6315", "Se": "0.0000 0.0000 0.4387; 0.3333 0.3333 0.5614"}}, "run_times": ["r²SCAN+rVV10 relaxation in VASP, 7 runs (3 to 6 atoms): 49 to 351 s each on 8 vCPUs (AMD EPYC, Intel Xeon).", "r²SCAN+rVV10 relaxation in VASP, 4 runs (6 atoms): 268 to 636 s each on 16 vCPUs (AMD EPYC, Intel Xeon).", "r²SCAN+rVV10 single point and bands in VASP (6 atoms): 109 s on 16 vCPUs (Intel Xeon).", "r²SCAN+rVV10 single points in VASP (6 atoms): 483 s on 8 vCPUs (AMD EPYC).", "rev-vdW-DF2 relaxation in VASP, 9 runs (3 to 6 atoms): 29 to 440 s each on 8 vCPUs (AMD EPYC, Intel Xeon).", "rev-vdW-DF2 single point and bands in VASP (6 atoms): 145 s on 8 vCPUs (AMD EPYC).", "rev-vdW-DF2 single point and bands with spin–orbit coupling in VASP (6 atoms): 221 s on 16 vCPUs (AMD EPYC).", "rev-vdW-DF2 single points in VASP (6 atoms): 195 s on 8 vCPUs (Intel Xeon).", "optB86b-vdW relaxation in VASP, 9 runs (3 to 6 atoms): 31 to 340 s each on 8 vCPUs (AMD EPYC, Intel Xeon).", "optB86b-vdW single point and bands in VASP (6 atoms): 70 s on 8 vCPUs (AMD EPYC).", "optB86b-vdW single points in VASP (6 atoms): 195 s on 8 vCPUs (AMD EPYC).", "LDA relaxation in VASP, 9 runs (3 to 6 atoms): 12 to 364 s each on 8 vCPUs (AMD EPYC, Intel Xeon).", "LDA single point and bands in VASP (6 atoms): 81 s on 8 vCPUs (AMD EPYC).", "LDA single points in VASP (6 atoms): 132 s on 8 vCPUs (Intel Xeon).", "HSE06-D3(BJ) single point in VASP, 3 runs (6 atoms): 674 to 1,401 s each on 32 vCPUs (AMD EPYC).", "r²SCAN+rVV10 single points with spin in VASP (6 atoms): 457 s on 8 vCPUs (AMD EPYC).", "r²SCAN+rVV10 single points of the layers, together and alone, in VASP (6 atoms): 232 s on 8 vCPUs (AMD EPYC)."]}